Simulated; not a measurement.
{"formula": "Y3CSe2", "space_group": "Fddd", "property": "relaxed structure and formation energy", "method": {"name": "r²SCAN", "program": "dft", "known_error": "On compounds other than oxides and halides in our tests, it missed measured formation enthalpies by 0.06 eV per atom and volumes by 1.6% on average. Its competing phases and elements may have used any of our builds. Put on one zero, their energies agreed within 0.13 meV per atom in nine of ten, but about one magnetic run in fifty ended in another state."}, "notes": ["A learned potential took the relaxation's first steps, and DFT finished it. No distortion of lower symmetry was looked for, except any that an order of spins or orbitals brings, so the crystal may be unstable against one.", "The hull is built from a list of measured and predicted phases of these elements, in the same method. Most of those were relaxed by a learned potential and then loosely by DFT, which in a few left the potential's cell as it was.", "In our tests the cohesive energies of 22 transition metals missed by 0.4 eV per atom on average, and a compound carries its elements' errors in proportion.", "The states at the Fermi level are averaged over about 0.1 eV.", "A label such as Y1 counts that element's sites, in the structure's order.", "The formation energy is relative to hcp Y (ferromagnetic in r²SCAN, unlike the real metal; the moments lower that metal by about 40 meV per Y atom), graphite and trigonal Se."], "caution": "Some of these results are doubtful; see the notes after them.", "values": {"formation_energy_eV_per_atom": -1.649, "energy_above_hull_meV_per_atom": 0, "cohesive_energy_eV_per_atom": 5.82, "band_gap_eV": 0.0, "states_at_fermi_level_per_eV_per_atom": 0.28, "unenhanced_sommerfeld_coefficient_mJ_per_K2_per_mol_of_atoms": 0.65, "density_g_per_cm3": 5.65, "volume_Å3_per_atom": 21.39, "magnetic_order": "none", "dimensions_of_bonding": 3, "is_polar": false, "nearest_neighbours_Å": {"Y–C": 2.54, "Y–Se": 2.8}, "neighbours": {"Y1": "2 C at 2.56 Å, 4 Se (2 at 2.80 and 2 at 2.96 Å) and 7 Y at 3.32 to 3.79 Å [YC₂Se₄ octahedron, angles 77 to 99°]", "Y2": "2 C at 2.54 and 2.59 Å, 4 Se at 2.84 to 3.00 Å and 7 Y at 3.32 to 3.79 Å [YC₂Se₄ octahedron, angles 80 to 99°]", "C": "6 Y (2 at 2.54, 2 at 2.56 and 2 at 2.59 Å)", "Se1": "6 Y (2 at 2.80, 2 at 2.87 and 2 at 2.95 Å)", "Se2": "6 Y (2 at 2.84, 2 at 2.96 and 2 at 3.00 Å)"}, "lowest_mixture_of_other_formulas": [{"formula": "Y2CSe", "space_group": "R-3m", "share_of_atoms": 0.5, "formation_energy_eV_per_atom": -1.41, "structure_is_from": "Alexandria"}, {"formula": "Y6CSe5", "space_group": "C2/m", "share_of_atoms": 0.5, "formation_energy_eV_per_atom": -1.849, "structure_is_by_analogy": true}], "energy_above_that_mixture_meV_per_atom": -20}, "structure": {"origin_choice": 2, "cell": {"a": 7.957, "b": 11.122, "c": 23.209}, "sites": [["Y", "16e", 0.3335, 0.125, 0.125], ["Y", "32h", 0.106, 0.3569, 0.2159], ["C", "16g", 0.125, 0.125, 0.041], ["Se", "16g", 0.125, 0.125, 0.3788], ["Se", "16g", 0.125, 0.125, 0.5456]], "relaxed_in": "r²SCAN", "before_relaxation": {"source": "a guess, made by putting other elements into another crystal's structure, and relaxing or resizing it with learned potentials", "space_group": "Fddd", "origin_choice": 2, "cell": {"a": 7.96, "b": 11.125, "c": 23.257}, "sites": [["Y", "16e", 0.3324, 0.125, 0.125], ["Y", "32h", 0.1065, 0.3562, 0.216], ["C", "16g", 0.125, 0.125, 0.0411], ["Se", "16g", 0.125, 0.125, 0.3787], ["Se", "16g", 0.125, 0.125, 0.5464]]}}, "notes_on_the_results": {"notes": ["Through its 2 C and 4 Se, each Y shares edges with 12 Y, and corners with 6 Y (Y–C/Se–Y 170 to 176°).", "Learned potentials relaxed some other structures of this formula and put them higher, and DFT didn't calculate them, so one may still be lower. The nearest is in space group Immm, and is estimated to lie about 50 meV per atom higher.", "The relaxed crystal is itself among the listed phases, one built by analogy with a form of Nd₃CSe₂.", "No lower state came from starting with parallel spins."]}, "run_times": {"relaxation_and_ground_state": ["The learned potential PET-MAD, first guess at the structure, which DFT may not use (24 atoms): 10 s on 4 vCPUs (Intel Xeon).", "r²SCAN single point (24 atoms, 25 k-points, spin-polarised): 29 s on 4 vCPUs (AMD EPYC).", "r²SCAN single point, 4 runs (24 atoms): from 12 s (75 k-points, light settings) to 21 s (189 k-points) on 16 vCPUs, summing to 60 s.", "r²SCAN relaxation, 2 runs (24 atoms, 4 steps): 21 s (96 k-points) and 39 s (189 k-points) on 16 vCPUs.", "r²SCAN single point with band energies (24 atoms, 96 k-points, bands at 77 k-points): 35 s on 16 vCPUs (AMD EPYC).", "Together these used 44 vCPU-minutes."]}}